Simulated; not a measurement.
{"formula": "CuS3O9", "space_group": "Cc", "property": "electric field gradients and quadrupole couplings", "method": {"name": "r²SCAN", "program": "dft", "known_error": "In our tests on 74 crystals, none a known magnet or with a U, 83 quadrupole couplings lay typically 10% from the measured ones, but small ones can be far off, and in four salts with nearly degenerate d orbitals Fe's Mössbauer splittings were mostly 1.6 to 3 times too large."}, "notes": ["The gradients are for atoms at rest. Vzz is the tensor's principal value of largest size. A coupling is the size of eQVzz/h, for the isotope's tabulated quadrupole moment Q (Stone, IAEA, INDC(NDS)-0833, 2021). A site's number counts its element's sites in the structure's order.", "The gradients are those of the magnetic state, whose order, uneven filling of the orbitals or slight distortion can give a site a gradient or an asymmetry that the structure's symmetry forbids. Where it makes a site's atoms differ, the largest is given. An NQR line leaves out the hyperfine field of that order, which would split it.", "The remaining notes are on the crystal's structure and ground state.", "r²SCAN binds monovalent Cu in oxides too weakly against divalent Cu and the metal, by about 0.1 eV for each Cu atom in our test against measurement. So it makes Cu₂O unstable against CuO and Cu, though the real one is stable.", "r²SCAN can choose the wrong magnetic order, or give one to a crystal that really has none."], "caution": "The crystal's structure or ground state is in some doubt; see the notes after the results.", "structure": {"cell": {"a": 13.399, "b": 7.485, "c": 8.819, "beta": 126.75}, "sites": [["Cu", "4a", 0, 0.2422, 0], ["S", "4a", 0.1026, 0.457, 0.8038], ["S", "4a", 0.2379, 0.039, 0.7593], ["S", "4a", 0.364, 0.4897, 0.6234], ["O", "4a", 0.0514, 0.3308, 0.6548], ["O", "4a", 0.0801, 0.3531, 0.251], ["O", "4a", 0.0824, 0.4232, 0.947], ["O", "4a", 0.1643, 0.0405, 0.0726], ["O", "4a", 0.253, 0.4335, 0.9143], ["O", "4a", 0.3202, 0.3352, 0.6608], ["O", "4a", 0.3321, 0.0756, 0.4106], ["O", "4a", 0.3925, 0.3534, 0.2418], ["O", "4a", 0.4629, 0.46, 0.601]], "relaxed_in": "r²SCAN", "starting_structure": "a calculated one from the Alexandria database"}, "values": {"sites": {"Cu": {"Vzz_1e21_V_per_m2": -18.3, "asymmetry": 0.03, "Vzz_axis": "at 80° to its shortest bond (to O)", "isotope": "63Cu", "quadrupole_coupling_size_MHz": 97.6, "highest_NQR_line_MHz": 48.8}, "S1": {"Vzz_1e21_V_per_m2": 7.33, "asymmetry": 0.43, "isotope": "33S", "quadrupole_coupling_size_MHz": 12.3, "highest_NQR_line_MHz": 6.34}, "S2": {"Vzz_1e21_V_per_m2": -17.0, "asymmetry": 0.58, "isotope": "33S", "quadrupole_coupling_size_MHz": 28.5, "highest_NQR_line_MHz": 15.0}, "S3": {"Vzz_1e21_V_per_m2": 6.79, "asymmetry": 0.53, "isotope": "33S", "quadrupole_coupling_size_MHz": 11.4, "highest_NQR_line_MHz": 5.95}, "O1": {"Vzz_1e21_V_per_m2": 11.9, "asymmetry": 0.26, "isotope": "17O", "quadrupole_coupling_size_MHz": 7.34, "highest_NQR_line_MHz": 2.17}, "O2": {"Vzz_1e21_V_per_m2": 14.2, "asymmetry": 0.25, "isotope": "17O", "quadrupole_coupling_size_MHz": 8.78, "highest_NQR_line_MHz": 2.6}, "O3": {"Vzz_1e21_V_per_m2": 14.4, "asymmetry": 0.19, "isotope": "17O", "quadrupole_coupling_size_MHz": 8.93, "highest_NQR_line_MHz": 2.66}, "O4": {"Vzz_1e21_V_per_m2": -11.8, "asymmetry": 0.16, "isotope": "17O", "quadrupole_coupling_size_MHz": 7.28, "highest_NQR_line_MHz": 2.17}, "O5": {"Vzz_1e21_V_per_m2": 17.9, "asymmetry": 0.67, "isotope": "17O", "quadrupole_coupling_size_MHz": 11.1, "highest_NQR_line_MHz": 3.09}, "O6": {"Vzz_1e21_V_per_m2": 12.2, "asymmetry": 0.21, "isotope": "17O", "quadrupole_coupling_size_MHz": 7.54, "highest_NQR_line_MHz": 2.24}, "O7": {"Vzz_1e21_V_per_m2": -11.7, "asymmetry": 0.11, "isotope": "17O", "quadrupole_coupling_size_MHz": 7.21, "highest_NQR_line_MHz": 2.16}, "O8": {"Vzz_1e21_V_per_m2": 14.9, "asymmetry": 0.28, "isotope": "17O", "quadrupole_coupling_size_MHz": 9.21, "highest_NQR_line_MHz": 2.72}, "O9": {"Vzz_1e21_V_per_m2": 14.0, "asymmetry": 0.25, "isotope": "17O", "quadrupole_coupling_size_MHz": 8.66, "highest_NQR_line_MHz": 2.57}}}, "ground_state": {"method": "r²SCAN", "program": "dft", "energy_above_hull_meV_per_atom": 29, "magnetic_order": "antiferromagnetic"}, "notes_on_the_results": {"notes": ["Among the atoms of Cu, Vzz lies along 2 different directions.", "By Löwdin's projections, Cu's d orbitals hold 9.22 electrons, and dxy + dx²−y² − (dxz + dyz)/2 − dz² is −0.66, with z along the axis of Vzz. These counts move charge from anions to cations, so they compare only between sites with like neighbours, and to about 0.03 electron. A positive imbalance makes Vzz more positive, but uneven p orbitals, which aren't counted, often outweigh it.", "The remaining notes are on the crystal's structure and ground state.", "Without a U, the gap in r²SCAN of a compound with moments on an open d shell can be several times too narrow."]}, "run_times": {"this_property": ["r²SCAN single point with electric field gradients (52 atoms, 64 k-points, spin-polarised): 3.9 min on 16 vCPUs (AMD EPYC).", "r²SCAN single point (52 atoms, 64 k-points, spin-polarised): 5.8 min on 16 vCPUs (AMD EPYC).", "Together these used 2.6 vCPU-hours."]}}